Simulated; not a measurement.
{"formula": "Cu3NiS4", "space_group": "I-42m", "property": "Bader charges", "method": {"name": "r²SCAN, with Bader's analysis of the density", "program": "our DFT code", "known_error": "In our tests on over 100 crystals, our DFT code's and VASP's mean charges of an element differed by 0.01 e in the median, and by about 0.3 e at most, in perchlorates, where our DFT code's match a calculation with all the electrons."}, "notes": ["A Bader charge is not an oxidation state: in a salt it's usually smaller, and in an alloy it also counts how the atoms share the space.", "Our own script averages the atoms' charges, and gives any maximum of the density on a bond between two like atoms of a non-metal or metalloid to those atoms.", "Electrons between the atoms, as in an electride, count as an atom's unless the density has a maximum there.", "The remaining notes are on the crystal's structure and ground state.", "Without a U, r²SCAN can turn an insulating sulfide or selenide with moments into a metal, as r²SCAN did GaV₄S₈ in our tests, though most such metals had no gap in HSE06 either.", "r²SCAN can give a metal moments that are too large, or that the real one lacks, and can choose the wrong order."], "caution": "The crystal's structure or ground state is in some doubt; see the notes after the results.", "structure": {"cell": {"a": 5.167, "c": 10.228}, "sites": [["Cu", "2a", 0, 0, 0], ["Cu", "4d", 0, 0.5, 0.25], ["Ni", "2b", 0, 0, 0.5], ["S", "8i", 0.2443, 0.2443, 0.3776]], "relaxed_in": "r²SCAN", "starting_structure": "a calculated one from the Alexandria database"}, "values": {"mean_charges_e": {"Cu": 0.64, "Ni": 0.73, "S": -0.66}, "mean_basin_volumes_Å3": {"Cu": 12.6, "Ni": 11.8, "S": 21.7}}, "ground_state": {"method": "r²SCAN", "program": "our DFT code", "energy_above_hull_meV_per_atom": 21, "magnetic_order": "ferromagnetic", "kind_of_order_is_decided_in_this_method": false}, "notes_on_the_results": {"notes": ["The remaining notes are on the crystal's structure and ground state.", "The magnetic order is undecided, since the lowest states are too close to rank with confidence."]}, "run_times": {"this_property": ["Our DFT code, r²SCAN single point with Bader charges (8 atoms, 768 k-points, spin-polarised): 49 s on 16 vCPUs (AMD EPYC)."]}}